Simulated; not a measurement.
{"molecule": "GaMe(nPr)", "what": "The cross section and rate for the ionisation of methyl(propyl)gallium by electrons, with its polarisability, in the gas", "formula": "C4H10Ga", "ligands": {"Me": "methyl", "nPr": "propyl"}, "about": "Each species is calculated as one molecule in vacuum, in its lowest form found. Molecules are chosen to fill series, and some have never been made.", "series": ["The ions of MMe(nPr), in the gas", "The ions of GaMeX, in the gas"], "method": {"structure": "The lowest form found of the neutral, a doublet, from starts that the learned potential OrbMol-v2 proposed. It was relaxed in ωB97X-D3(BJ), in PySCF.", "cross_section": "The binary-encounter-Bethe (BEB) model of Kim and Rudd (Phys. Rev. A 50, 3954), a formula with no fitted constant, on the binding and kinetic energies of Hartree–Fock orbitals from PySCF 2.15.1. Those are in def2-TZVP. The level with the largest share (99%) of the orbital that ωB97X-D3(BJ)'s ion lacks is moved to ωB97M-V's vertical ionisation energy, as is any that lies above that, and the others keep Hartree–Fock's energies, which are often too deep. The rates depend strongly on those levels, so they're rougher than the peak. It's the total over all the ions that a collision gives, but leaves out excitation followed by autoionisation. Orbitals of like energies are listed together. Atoms beyond Ne have that basis uncontracted, and SBKJC core potentials, after Huo and Kim (Chem. Phys. Lett. 319, 576). Ionisation from those cores is left out.", "on_G₀W₀'s_levels": "The same sum, on ωB97X-D3(BJ)'s orbitals in that basis, with their binding energies from PySCF's G₀W₀ (density-fitted, by analytic continuation), and with no level moved. Each estimates a band of the photoelectron spectrum, without spin–orbit coupling, though beyond about 20 eV a real band often breaks up into satellites. Levels that DFT puts deeper than 40 eV only keep DFT's energies, and are marked so. A level's make-up is Löwdin's, in the free atoms' orbitals. Each spin has levels of its own, which only roughly stand for the ion's multiplets.", "dipole_and_polarisability": "ωB97M-V without its VV10 term, in PySCF, with all electrons in x2c-TZVPPall and diffuse functions. The polarisability is the electronic part alone, from the dipole in small static fields."}, "checks_against_measurements": ["On 13 measured peak cross sections of main-group molecules (etchants, CO2 and halides of Si, Ga, Ge and Sn), BEB on Hartree–Fock's levels is off by a mean of 1.54 Å² (20.6%), and it misses the limits that were set beforehand (20% in values, 50% in their differences, and 85% of those with the right sign). Its mean signed error is -9.8%, and its largest is 3.71 Å². Its differences between related molecules are 38% off, and 10 of the 11 that are clearly not zero have the right sign. On those 13, BEB on G₀W₀'s levels is off by 22.7%, and misses the limits too. On 7 more (alcohols, oxides of nitrogen and C2H2), which are too few to judge, the two are off by 12.5% and 20.6%, or 16.1% and 19.5% with a rough value for SiMe4.", "The rates, and the cross sections away from the peak, aren't checked.", "On 240 measured photoelectron bands up to 20 eV, of 50 small closed-shell molecules with no metal (matched in order), G₀W₀ is off by a mean of 0.24 eV (1.6%) and at most 1.0 eV, which passes the limit of 3% that was set beforehand. On 58 measured first bands of closed shells, many with heavy atoms, G₀W₀ is off by a mean of 0.15 eV (1.3%) and at most 0.5 eV, which passes the limit of 3% that was set beforehand. Radicals' aren't checked.", "On 16 measured polarisabilities (of hydrides, halides, three metallocenes and OsO4), ωB97M-V is off by a mean of 0.31 Å³ (3.6%), which passes the limit of 6% that was set beforehand, as do its trends. It had no case like this one, so this counts as unchecked."], "vertical_ionisation_energy_eV": {"ωB97M-V": 6.79, "PBE0-D3(BJ)": 6.78, "r²SCAN-D4": 6.85, "B2GP-PLYP-D3(BJ)": 6.75, "CCSD(T)": 6.79}, "Hartree–Fock_orbitals_[binding_eV,kinetic_eV,electrons]": [[7.4, 24.2, 1, "moved to the ionisation energy"], [9.5, 33.2, 1], [10.4, 34.2, 1], [12.9, 28.9, 3], [13.0, 33.3, 2], [13.5, 28.2, 1], [13.8, 27.9, 1], [14.5, 26.0, 3], [14.7, 26.7, 4], [16.3, 25.6, 2], [16.9, 23.2, 2], [21.5, 33.7, 2], [24.8, 36.9, 4], [28.5, 38.4, 2], [31.3, 349.4, 10], [122.5, 166.8, 6], [178.5, 88.6, 2], [305.1, 435.9, 8]], "BEB_cross_section_Å²": {"8 eV": 0.242, "10 eV": 0.66, "12 eV": 1.22, "15 eV": 2.48, "20 eV": 5.74, "30 eV": 10.3, "50 eV": 13.9, "70 eV": 14.6, "100 eV": 14.1, "200 eV": 11.2, "500 eV": 6.68, "1000 eV": 4.12}, "its_peak": {"eV": 72, "Å²": 14.6}, "BEB_rate_coefficient_for_Maxwellian_electrons_m³_per_s": {"kT = 2 eV": {"value": 8.2e-16, "with_the_methods'_highest_and_lowest_ionisation_energies": [8e-16, 8.4e-16]}, "kT = 3 eV": {"value": 4.4e-15, "with_the_methods'_highest_and_lowest_ionisation_energies": [4.4e-15, 4.5e-15]}, "kT = 5 eV": {"value": 2.3e-14, "with_the_methods'_highest_and_lowest_ionisation_energies": [2.3e-14, 2.3e-14]}, "kT = 10 eV": {"value": 1.1e-13, "with_the_methods'_highest_and_lowest_ionisation_energies": [1.1e-13, 1.1e-13]}}, "on_G₀W₀'s_levels": {"G₀W₀_levels_[binding_eV,kinetic_eV,electrons,make-up]": [[7.0, 27.1, 1, "49% Ga 4p, 21% Ga 4s"], [9.2, 35.5, 1, "69% C 2p"], [9.7, 36.5, 1, "70% C 2p"], [12.2, 34.3, 2, "74% C 2p, 23% H 1s"], [12.3, 29.8, 3, "55% C 2p, 38% H 1s"], [12.8, 29.7, 1, "56% C 2p, 35% H 1s"], [13.0, 27.8, 1, "57% C 2p, 21% H 1s"], [13.7, 27.1, 3, "59% C 2p, 33% H 1s"], [13.9, 27.6, 4, "62% C 2p, 30% H 1s"], [15.2, 26.4, 2, "68% C 2p, 26% H 1s"], [15.8, 23.8, 2, "66% C 2p, 26% H 1s"], [19.3, 35.6, 2, "34% H 1s, 33% C 2s"], [21.8, 42.9, 1, "48% C 2s, 32% H 1s"], [21.8, 46.9, 3, "48% C 2s, 34% H 1s"], [25.2, 134.7, 2, "43% C 2s, 32% Ga 3d"], [25.3, 309.4, 5, "86% Ga 3d"], [25.6, 347.3, 5, "97% Ga 3d"], [104.6, 165.7, 6, "100% Ga 3p", "DFT's"], [155.4, 87.9, 2, "99% Ga 3s", "DFT's"], [279.2, 435.5, 8, "99% C 1s", "DFT's"]], "BEB_cross_section_Å²": {"8 eV": 0.184, "10 eV": 0.61, "12 eV": 1.19, "15 eV": 2.92, "20 eV": 6.55, "30 eV": 11.5, "50 eV": 15.3, "70 eV": 16.0, "100 eV": 15.4, "200 eV": 12.2, "500 eV": 7.31, "1000 eV": 4.52}, "its_peak": {"eV": 70, "Å²": 16.0}, "BEB_rate_coefficient_for_Maxwellian_electrons_m³_per_s": {"kT = 2 eV": 8.1e-16, "kT = 3 eV": 4.7e-15, "kT = 5 eV": 2.5e-14, "kT = 10 eV": 1.2e-13}, "agreement": "Its first level, at 6.96 eV, is 2% above ωB97M-V's vertical ionisation energy. Its peak is 9% above that on Hartree–Fock's levels, and its rate at kT = 3 eV is 6% above theirs."}, "in_ωB97M-V": {"dipole_moment_D": 0.7, "mean_polarisability_Å³": 13.5}, "atoms_in_ωB97X-D3(BJ)_Å": "Ga 0.000 0.000 0.000; C -1.618 0.456 1.075; H -1.305 1.028 1.966; H -2.360 1.045 0.519; H -2.097 -0.472 1.428; C 0.126 -3.073 1.304; C 0.925 -1.954 1.973; C 1.481 -0.945 0.962; H -0.748 -2.673 0.758; H -0.254 -3.803 2.035; H 0.746 -3.618 0.573; H 0.280 -1.435 2.704; H 1.746 -2.402 2.562; H 2.068 -0.156 1.469; H 2.166 -1.434 0.250", "run_times": ["ωB97X-D3(BJ) relaxations of a neutral species, with its vibrations, and its single points in four functionals and with spin–orbit coupling, and its ions at that structure, its Hartree–Fock orbitals and its dipole in small fields, in PySCF (15 atoms): 849 s on 4 vCPUs (AMD EPYC).", "ωB97X-D3(BJ) single points of a neutral and its cation, with the neutral's Hartree–Fock orbitals and G0W0 levels, in PySCF (15 atoms): 147 s on 4 vCPUs (AMD EPYC)."]}